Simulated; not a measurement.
{"formula": "Sr2Ga3Al4Sn", "space_group": "P-4m2", "property": "relaxed structure and formation energy", "method": {"name": "r²SCAN", "program": "dft", "known_error": "On alloys and other crystals with few anions or none in our tests, it missed measured formation enthalpies by 0.05 eV per atom and volumes by 1.5% on average. Its competing phases and elements may have used any of our builds. Put on one zero, their energies agreed within 0.13 meV per atom in nine of ten, but about one magnetic run in fifty ended in another state."}, "notes": ["A learned potential took the relaxation's first steps, and DFT finished it. No distortion of lower symmetry was looked for, except any that an order of spins or orbitals brings, so the crystal may be unstable against one.", "The values with spin–orbit coupling rest on a further run, with no atom moved. All the others leave it out.", "The hull is built from a list of measured and predicted phases of these elements, in the same method. Most of those were relaxed by a learned potential and then loosely by DFT, which in a few left the potential's cell as it was.", "The states at the Fermi level are averaged over about 0.1 eV.", "A label such as Ga1 counts that element's sites, in the structure's order.", "Our list of phases has no other structure of this formula, so none was compared.", "r²SCAN puts grey tin, the reference for Sn, about 0.1 eV per atom too far below white tin, the metal (against the real difference in Mehl et al., arXiv:2010.07168). So a metal's formation energy can be about 0.1 eV too high for each Sn atom, as our fit to measured intermetallics also finds, with a wide scatter. That changes its energy above the hull only where elemental Sn is a competing phase."], "structure": {"cell": {"a": 4.562, "c": 10.812}, "sites": [["Sr", "2g", 0, 0.5, 0.2554], ["Ga", "1a", 0, 0, 0], ["Ga", "2g", 0, 0.5, 0.6275], ["Al", "1c", 0.5, 0.5, 0.5], ["Al", "1d", 0, 0, 0.5], ["Al", "2g", 0, 0.5, 0.8615], ["Sn", "1b", 0.5, 0.5, 0]], "relaxed_in": "r²SCAN", "before_relaxation": {"source": "a calculated one from the Alexandria database", "space_group": "P-4m2", "cell": {"a": 4.571, "c": 10.992}, "sites": [["Sr", "2g", 0, 0.5, 0.2551], ["Ga", "1a", 0, 0, 0], ["Ga", "2g", 0, 0.5, 0.6281], ["Al", "1c", 0.5, 0.5, 0.5], ["Al", "1d", 0, 0, 0.5], ["Al", "2g", 0, 0.5, 0.8608], ["Sn", "1b", 0.5, 0.5, 0]]}}, "values": {"formation_energy_eV_per_atom": -0.353, "energy_above_hull_meV_per_atom": 63, "cohesive_energy_eV_per_atom": 3.33, "band_gap_eV": 0.0, "states_at_fermi_level_per_eV_per_atom": 0.22, "unenhanced_sommerfeld_coefficient_mJ_per_K2_per_mol_of_atoms": 0.51, "density_g_per_cm3": 4.51, "volume_Å3_per_atom": 22.5, "magnetic_order": "none", "formation_energy_with_spin_orbit_eV_per_atom": -0.353, "band_gap_with_spin_orbit_eV": 0.0, "states_at_fermi_level_with_spin_orbit_per_eV_per_atom": 0.22, "dimensions_of_bonding": 3, "is_polar": false, "nearest_neighbours_Å": {"Ga–Al": 2.53, "Al–Sn": 2.73, "Sr–Al": 3.46}, "neighbours": {"Sr": "8 Al (4 at 3.46 and 4 at 3.49 Å), 6 Ga (4 at 3.47 and 2 at 3.58 Å) and 2 Sn at 3.58 Å", "Ga1": "4 Al at 2.73 Å, 4 Sn at 3.23 Å and 4 Sr at 3.58 Å [distorted cuboctahedron]", "Ga2": "5 Al (1 at 2.53 and 4 at 2.67 Å) and 4 Sr at 3.47 Å", "Al1 and Al2": "4 Ga at 2.67 Å, 4 Al at 3.23 Å and 4 Sr at 3.49 Å [distorted cuboctahedron]", "Al3": "3 Ga (1 at 2.53 and 2 at 2.73 Å), 2 Sn at 2.73 Å and 4 Sr at 3.46 Å", "Sn": "4 Al at 2.73 Å, 4 Ga at 3.23 Å and 4 Sr at 3.58 Å [distorted cuboctahedron]"}, "lowest_mixture_of_other_formulas": [{"formula": "SrGa2Al2", "space_group": "I4/mmm", "share_of_atoms": 0.75, "formation_energy_eV_per_atom": -0.433, "structure_is_from": "the Materials Project"}, {"formula": "SrSn2", "space_group": "P6_3mc", "share_of_atoms": 0.15, "formation_energy_eV_per_atom": -0.604, "structure_is_by_analogy": true}, {"formula": "Al", "share_of_atoms": 0.1}], "energy_above_that_mixture_meV_per_atom": 63}, "notes_on_the_results": {"notes": ["The formation energy is relative to fcc Sr (ferromagnetic in r²SCAN, unlike the real metal; the moments lower that metal by about 8 meV per Sr atom), α-Ga, fcc Al and grey Sn.", "No moments survive from a start with parallel spins."]}, "run_times": {"relaxation_and_ground_state": ["The learned potential PET-MAD, first guess at the structure, which DFT may not use (10 atoms): 12 s on 4 vCPUs (Intel Xeon).", "r²SCAN single point, 4 runs (10 atoms): from 9 s (144 k-points, light settings) to 20 s (144 k-points, spin-polarised, light settings) on 4 vCPUs, summing to 65 s.", "r²SCAN relaxation (10 atoms, 192 k-points, 6 steps): 11 s on 16 vCPUs (AMD EPYC).", "r²SCAN single point with band energies (10 atoms, 196 k-points, bands at 121 k-points): 9 s on 16 vCPUs (AMD EPYC).", "r²SCAN single point with density of states (10 atoms, 147 k-points, 1,176-point k-mesh for the density of states): 11 s on 16 vCPUs (AMD EPYC).", "r²SCAN+SOC single point with density of states (10 atoms, 147 k-points, 1,176-point k-mesh for the density of states): 33 s on 16 vCPUs (AMD EPYC).", "Together these used 22 vCPU-minutes."]}}